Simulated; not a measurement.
{"formula": "MnCu6Zn", "space_group": "C2/m", "property": "magnetocrystalline anisotropy and orbital moments", "method": {"name": "r²SCAN with spin–orbit coupling, in the projected form, by second variation, summed by tetrahedra", "program": "dft", "known_error": "On 20 ferromagnetic metals in our tests, given their measured structures and orders, it had the measured easy direction for 16 and the anisotropy constant within a factor of two for 10, but another order can reverse its sign. r²SCAN has no unique form for spins that can tilt. On 60 random magnets with small cells, in the DFT code but with smearing, older PAW data and coarser k-meshes, the spin–orbit part in its multicollinear form, which we trust less, differed from the projected form's by a median of 21%, and had the other sign for 6. In the projected form, second variation came within 10% of self-consistent runs for 56 of the 58 of those that had both."}, "notes": ["The anisotropy is for 0 K, and includes the dipolar energy. We haven't tested the orbital moments against measurements.", "An element's sites are numbered as they come in the structure.", "The remaining notes are on the crystal's structure and ground state.", "r²SCAN can give a metal moments that are too large, or that the real one lacks, and can choose the wrong order."], "values": {"anisotropy_constant_MJ_per_m3": 0.073, "anisotropy_energy_meV_per_magnetic_atom": 0.044, "easy_axis": "b", "hard_axis": "[102]", "direction_is_clear_of_the_k_point_error": true, "orbital_moments_μB": {"spins along b": {"Mn": 0.011, "Cu1": 0.002, "Cu2": 0.005, "Cu3": 0.003}, "spins along [1 0 −0.18]": {"Mn": 0.011, "Cu1": 0.002, "Cu2": 0.005, "Cu3": 0.003}}}, "structure": {"cell": {"a": 8.165, "b": 3.638, "c": 7.268, "beta": 116.55}, "sites": [["Mn", "2a", 0, 0, 0], ["Cu", "4i", 0.2505, 0, 0.3768], ["Cu", "4i", 0.2505, 0, 0.8739], ["Cu", "4i", 0.4991, 0, 0.2521], ["Zn", "2c", 0, 0, 0.5]], "relaxed_in": "r²SCAN", "starting_structure": "a calculated one from the Alexandria database"}, "ground_state": {"method": "r²SCAN", "program": "dft", "energy_above_hull_meV_per_atom": 9, "magnetic_order": "antiferromagnetic"}, "notes_on_the_results": {"notes": ["In the calculated order, spins are parallel out to 4.47 Å, and opposed in half of the Mn–Mn pairs at 6.81 Å and in half at 7.27 Å. The real crystal's pattern can be another.", "Spin–orbit coupling is added to the collinear state by second variation. In r²SCAN the spin moments within atomic spheres are Mn ±3.84, Cu2 ±0.07, Cu3 ±0.04 μB.", "The easiest direction is b. Spins along [1 0 −0.18] cost 0.044 meV per magnetic atom more, and along [102], the hardest, 0.125. The barrier between the first two is K = 0.073 MJ/m³, to within about 0.002 from the k-points and how they are summed.", "In meV per magnetic atom, the energy along [1 0 −0.18] less that along b is made of +0.0263 from spin–orbit coupling in second variation with smearing, +0.0010 from removing the smearing and +0.0168 from the dipolar fields between the atoms (without a sample's shape). Half the change in each element's spin–orbit energy is Mn +0.0034, Cu +0.0249, Zn −0.0023. That splits what two elements cause together equally between them, and would add up to the first part if second order were exact.", "Orbital moments are means over a site's atoms, projected on orthogonalised (Löwdin) atomic orbitals, in second variation, and positive where parallel to the atom's spin.", "The dipolar part is summed over the spin density of the run without spin–orbit coupling. It leaves out each atom's field on itself, taking an atom to be all the points that lie nearest to it. With touching spheres as the atoms, it would be +0.0158 meV per magnetic atom, in place of +0.0168.", "In its projected form, r²SCAN sees the spin density only along the direction that is being tested, so a tilt of the spins away from that direction has no exchange field.", "The finest k-mesh has 1,800 points. The directions' energies are summed on it by tetrahedra, which have no smearing but converge more slowly with the k-mesh. The density, the spin and orbital moments and the elements' shares have a Gaussian smearing of 0.1 eV. The PAW data and the cutoff, of 528 eV, are the defaults of the DFT code."]}, "run_times": {"this_property": ["r²SCAN single point (16 atoms, 225 k-points, spin-polarised): 36 s on 8 vCPUs (Intel Xeon).", "NumPy and SciPy, dipolar sum over the spin density: 8 s on 8 vCPUs (Intel Xeon).", "r²SCAN single point with force-theorem magnetic anisotropy, continued from the converged state (16 atoms, 225 k-points, 1,800-point k-mesh for the non-self-consistent bands, spin-polarised): 15 min on 8 vCPUs (Intel Xeon).", "Together these used 2.1 vCPU-hours."]}}